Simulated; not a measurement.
{"formula": "BaSrAs2", "space_group": "P-62m", "property": "infrared spectrum", "method": {"name": "r²SCAN+rVV10, from the harmonic vibrations at Γ and the Born charges, with the response to a field in r²SCAN", "program": "dft", "known_error": "In our tests of r²SCAN on 200 measured infrared and Raman lines of 41 crystals, half of the frequencies were within 1.6% and nine in ten within 7%, soft ones worst, but no intensity was compared with a measurement."}, "notes": ["By symmetry, the optical modes are 4A1′ + 5E″, seen in Raman spectra alone; 3A2″, seen in infrared spectra alone; 6E′, seen in both Raman and infrared spectra; and A1″ + 3A2′, seen in neither.", "Only a few kinds of bond are examined in naming a mode's motion, so it may also stretch others.", "The lines are at their harmonic, transverse frequencies. Stability away from Γ wasn't calculated. Intensities are areas, averaged over directions and for a mole of the formula as it's written. A relative one has the largest as 100, and is null where symmetry forbids the line. Brackets give the direction of the field that is absorbed. Only the main shares of the kinetic energy are given."], "caution": "Some of these results are doubtful; see the notes after them.", "values": {"infrared_active_lines": 9, "strongest_line_cm-1": 112, "its_intensity_km_per_mol": 200, "total_intensity_km_per_mol": 628, "highest_polar_longitudinal_frequency_cm-1": 183, "lines": [{"frequency_cm-1": 63, "symmetry": "E″", "relative_intensity": null, "raman_active": true, "kinetic_energy": "Ba 52%, As 47%"}, {"frequency_cm-1": 81, "symmetry": "A2′", "relative_intensity": null, "raman_active": false, "kinetic_energy": "Ba 46%, Sr 46%"}, {"frequency_cm-1": 82, "symmetry": "A1″", "relative_intensity": null, "raman_active": false, "kinetic_energy": "As 100%", "motion": "shifts As₂ groups"}, {"frequency_cm-1": 84, "symmetry": "E′ (⊥ c)", "relative_intensity": 0, "raman_active": true, "kinetic_energy": "Ba 62%, As 37%"}, {"frequency_cm-1": 89, "symmetry": "A1′", "relative_intensity": null, "raman_active": true, "kinetic_energy": "Ba 51%, Sr 45%"}, {"frequency_cm-1": 90, "symmetry": "A2″ (∥ c)", "relative_intensity": 11, "raman_active": false, "kinetic_energy": "As 94%", "motion": "shifts As₂ groups"}, {"frequency_cm-1": 91, "symmetry": "E″", "relative_intensity": null, "raman_active": true, "kinetic_energy": "As 42%, Sr 42%, Ba 16%"}, {"frequency_cm-1": 98, "symmetry": "E′ (⊥ c)", "relative_intensity": 8, "raman_active": true, "kinetic_energy": "Sr 85%"}, {"frequency_cm-1": 102, "symmetry": "E″", "relative_intensity": null, "raman_active": true, "kinetic_energy": "Sr 56%, As 38%"}, {"frequency_cm-1": 105, "symmetry": "E′ (⊥ c)", "relative_intensity": 4, "raman_active": true, "kinetic_energy": "Sr 59%, Ba 22%, As 19%"}, {"frequency_cm-1": 112, "symmetry": "A2″ (∥ c)", "relative_intensity": 100, "raman_active": false, "kinetic_energy": "As 61%, Sr 28%", "motion": "shifts As₂ groups"}, {"frequency_cm-1": 125, "symmetry": "E″", "relative_intensity": null, "raman_active": true, "kinetic_energy": "As 94%", "motion": "turns As₂ groups"}, {"frequency_cm-1": 128, "symmetry": "A2″ (∥ c)", "relative_intensity": 0, "raman_active": false, "kinetic_energy": "Sr 49%, Ba 46%"}, {"frequency_cm-1": 130, "symmetry": "A1′", "relative_intensity": null, "raman_active": true, "kinetic_energy": "Sr 55%, Ba 45%"}, {"frequency_cm-1": 131, "symmetry": "A2′", "relative_intensity": null, "raman_active": false, "kinetic_energy": "Sr 51%, Ba 49%"}, {"frequency_cm-1": 133, "symmetry": "E″", "relative_intensity": null, "raman_active": true, "kinetic_energy": "As 79%, Ba 21%", "motion": "turns As₂ groups"}, {"frequency_cm-1": 135, "symmetry": "E′ (⊥ c)", "relative_intensity": 21, "raman_active": true, "kinetic_energy": "As 75%, Sr 24%", "motion": "shifts As₂ groups"}, {"frequency_cm-1": 145, "symmetry": "E′ (⊥ c)", "relative_intensity": 99, "raman_active": true, "kinetic_energy": "As 65%, Ba 29%", "motion": "shifts As₂ groups"}, {"frequency_cm-1": 152, "symmetry": "E′ (⊥ c)", "relative_intensity": 71, "raman_active": true, "kinetic_energy": "As 59%, Ba 40%", "motion": "shifts As₂ groups"}, {"frequency_cm-1": 176, "symmetry": "A2′", "relative_intensity": null, "raman_active": false, "kinetic_energy": "As 92%", "motion": "stretches As–As"}, {"frequency_cm-1": 178, "symmetry": "A1′", "relative_intensity": null, "raman_active": true, "kinetic_energy": "As 97%", "motion": "stretches As–As"}, {"frequency_cm-1": 262, "symmetry": "A1′", "relative_intensity": null, "raman_active": true, "kinetic_energy": "As 98%", "motion": "stretches As–As"}]}, "structure": {"cell": {"a": 8.555, "c": 6.297}, "sites": [["Ba", "3f", 0.3098, 0, 0], ["Sr", "3g", 0.6481, 0, 0.5], ["As", "2e", 0, 0, 0.3056], ["As", "4h", "1/3", "2/3", 0.2092]], "relaxed_in": "r²SCAN+rVV10", "starting_structure": "a calculated one from the Open Quantum Materials Database"}, "ground_state": {"method": "r²SCAN+rVV10", "program": "dft", "energy_above_hull_meV_per_atom": 41, "magnetic_order": "none"}, "notes_on_the_results": {"notes": ["The second strongest line, at 145 cm⁻¹, is 99% as strong as the strongest, so a small error could make them change places.", "The Born charges, as means over directions and each element's atoms, are 2.03 for Ba, 2.29 for Sr and −2.16 for As.", "The remaining notes are on the crystal's structure and ground state.", "Another structure of this formula, one from OQMD in space group P-62m too but with its atoms arranged differently, lies 38 meV per atom below the crystal.", "In r²SCAN+rVV10, a gap as narrow as this crystal's is often half the real one, or less."]}, "run_times": {"this_property": ["r²SCAN+rVV10 finite-difference Γ-point phonons with their ground state (12 atoms, 150 k-points): 6.1 min on 16 vCPUs (Intel Xeon).", "r²SCAN DFPT permittivity and Born charges with their ground state (12 atoms, 150 k-points, further k-points of its own for the field's response): 77 s on 16 vCPUs (AMD EPYC).", "Together these used 2.0 vCPU-hours."]}}